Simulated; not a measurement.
{"formula": "BaMgAg2", "space_group": "R-3m", "property": "electric field gradients and quadrupole couplings", "method": {"name": "r²SCAN", "program": "dft", "known_error": "In our tests on 74 crystals, 83 quadrupole couplings of various elements lay typically 10% from the measured ones, and within 25% four times in five, though small ones can be far off."}, "notes": ["The gradients are for atoms at rest. Vzz is the tensor's principal value of largest size. A coupling is the size of eQVzz/h, for the isotope's tabulated quadrupole moment Q (Stone, IAEA, INDC(NDS)-0833, 2021)."], "caution": "Some of these results are doubtful; see the notes after them.", "values": {"sites": {"Ba": {"Vzz_1e21_V_per_m2": -7.16, "asymmetry": 0.0, "isotope": "137Ba", "quadrupole_coupling_size_MHz": 40.9, "highest_NQR_line_MHz": 20.4}, "Mg": {"Vzz_1e21_V_per_m2": 2.42, "asymmetry": 0.0, "Vzz_axis": "along c", "isotope": "25Mg", "quadrupole_coupling_size_MHz": 11.6, "highest_NQR_line_MHz": 3.49}, "Ag": {"Vzz_1e21_V_per_m2": 9.83, "asymmetry": 0.0}}}, "structure": {"cell": {"a": 4.826, "c": 17.03}, "sites": [["Ba", "3a", 0, 0, 0], ["Mg", "3b", 0, 0, 0.5], ["Ag", "6c", 0, 0, 0.1962]], "relaxed_in": "r²SCAN", "starting_structure": "a calculated one from the Alexandria database"}, "ground_state": {"method": "r²SCAN", "program": "dft", "energy_above_hull_meV_per_atom": 5, "magnetic_order": "none"}, "notes_on_the_results": {"notes": ["At Ba and Ag, a coarser mesh of k-points may change the gradient by up to a quarter, or by 0.04 × 10²¹ V/m² where it is small."]}, "run_times": {"this_property": ["r²SCAN single point with electric field gradients, 2 runs (4 atoms): 14 s (4,500 k-points) and 20 s (10,976 k-points) on 16 vCPUs (AMD EPYC)."]}}